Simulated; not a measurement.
{"formula": "YMn2Si2", "space_group": "I4/mmm", "property": "altermagnetism and spin splitting", "method": {"name": "r²SCAN", "program": "dft", "known_error": "Its classing of a given order agreed with a second analysis for all 137 antiferromagnets in our tests, so it is as sure as the calculated order and structure."}, "notes": ["The remaining notes are on the crystal's structure and ground state.", "r²SCAN can give a metal moments that are too large, or that the real one lacks, and can choose the wrong order."], "structure": {"cell": {"a": 3.882, "c": 10.485}, "sites": [["Y", "2a", 0, 0, 0], ["Mn", "4d", 0, 0.5, 0.25], ["Si", "4e", 0, 0, 0.3821]], "relaxed_in": "r²SCAN", "starting_structure": "a calculated one from the Materials Project"}, "values": {"is_altermagnet": false, "largest_spin_moment_within_a_sphere_μB": 2.37}, "measured": ["Measured: ordered moment 2.4 μB (for Mn, 80 K, neutron powder diffraction)."], "ground_state": {"method": "r²SCAN", "program": "dft", "energy_above_hull_meV_per_atom": 0, "magnetic_order": "antiferromagnetic"}, "notes_on_the_results": {"notes": ["In the calculated order, spins are parallel out to 3.88 Å, and opposed in all of the Mn–Mn pairs at 5.24 Å and in none at 5.49 Å. The real crystal's pattern can be another.", "It isn't an altermagnet, since a translation takes one spin's atoms to the other's, which makes the two spins' bands the same at every k-point. None of the orders that were searched is one."]}}